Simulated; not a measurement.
{"formula": "Fr2Li2CoO4", "space_group": "P-1", "property": "refractive index and optical absorption", "method": {"name": "r²SCAN+U by independent particles, moved to HSE06's gap, without excitons, local fields, phonons or spin–orbit coupling", "program": "dft", "known_error": "We have no test on magnets, and in our tests on 54 other crystals with direct gaps over 1.2 eV, it missed the refractive index measured below the gap by 3% on average."}, "notes": ["In a magnet one shift for all transitions is crude, and those within an ion's own shell, which colour many such crystals, are missing.", "The onsets share the error of HSE06's gap. In our tests on 44 magnetic insulators of 3d metals, HSE06 missed the measured gap, mostly an edge of absorption, by 0.7 eV on average, and was usually too wide.", "The remaining notes are on the crystal's structure and ground state.", "Nearly all the compounds of Fr from which the hull is built are copies of like elements' compounds, so a missing competing phase is likelier than usual.", "In our tests on oxides, the gap in r²SCAN with a U missed measured ones by 0.5 eV on average, and was about as often too wide as too narrow.", "r²SCAN+U can choose the wrong magnetic order, or give one to a crystal that really has none."], "values": {"refractive_index_at_long_wavelengths": 1.91, "electronic_permittivity": 3.63, "refractive_index_at_589_nm": 1.98, "refractive_index_at_589_nm_by_polarisation": {"at 30° from b": 1.94, "at 30° from a": 1.99, "at 28° from c": 2.02}, "birefringence_at_long_wavelengths": 0.07, "birefringence_at_589_nm": 0.088, "abbe_number": 14, "onset_of_direct_absorption_at_1_per_μm_eV": 3.29, "onset_above_band_gap_eV": 0.06, "onset_of_direct_absorption_at_10_per_μm_eV": 3.53, "direct_absorption_at_589_nm_per_μm": 0, "efficiency_of_an_ideal_solar_cell_0.5_μm_thick_by_direct_absorption_percent": 2.3}, "structure": {"cell": {"a": 5.758, "b": 5.909, "c": 9.603, "alpha": 84.1, "beta": 75.55, "gamma": 87.29}, "sites": [["Fr", "2i", 0.0089, 0.15, 0.2933], ["Fr", "2i", 0.279, 0.7278, 0.0203], ["Li", "2i", 0.1989, 0.5869, 0.4228], ["Li", "2i", 0.423, 0.1865, 0.4467], ["Co", "2i", 0.3661, 0.3182, 0.7014], ["O", "2i", 0.1414, 0.3568, 0.5945], ["O", "2i", 0.2457, 0.2007, 0.8803], ["O", "2i", 0.3989, 0.861, 0.4058], ["O", "2i", 0.4749, 0.4285, 0.2937]], "relaxed_in": "r²SCAN+U (U = 2.3 eV on Co)", "starting_structure": "a guess, made by putting other elements into another crystal's structure, with its cell estimated from like compounds, by learned potentials and a fit to DFT's volumes"}, "ground_state": {"method": "r²SCAN+U", "program": "dft", "energy_above_hull_meV_per_atom": 10, "magnetic_order": "antiferromagnetic", "kind_of_order_is_decided_in_this_method": false}, "notes_on_the_results": {"notes": ["Every transition is moved up by 1.28 eV, which makes the least direct gap 3.24 eV, as in HSE06. That is also its band gap, to within 0.02 eV.", "The transition across r²SCAN+U's least direct gap, at Γ, is forbidden or nearly so: its Kane energy 2|p|²/m is under 0.01 eV. No transition at that point up to 3.0 eV higher has a mean Kane energy of 1 eV.", "Some polarisation reaches 1 per μm at 3.24 eV, and at 3.36 eV all of them do, a spread of 0.12 eV. The first polarisation lies at 30° from c and the last at 33° from b, 77° apart.", "Up to 10 eV, the mean ε₂, smoothed by 0.1 eV, has peaks of 2.6 at 3.8 eV, 2.5 at 4.3 eV, 2.1 at 5.9 eV and 3.3 at 6.9 eV."]}, "run_times": {"this_property": ["HSE06 single point with band energies (18 atoms, 24 k-points, bands at 5 k-points, spin-polarised): 88 s on 32 vCPUs (Intel Xeon).", "r²SCAN+U single point with independent-particle optics, 2 runs (18 atoms, 140 k-points, spin-polarised): 3.0 min (1 k-point for the optics, 38 empty bands) and 36 min (73 empty bands, k·p interpolation between the k-points) on 16 vCPUs (Intel Xeon).", "Together these used 11 vCPU-hours."]}}